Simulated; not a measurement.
{"step": "Al(CH3)Br* → Al(CH3)* + Br*", "face": "Mo(110)", "about": "Part of a network of reactions for the thermal atomic layer deposition of Mo on itself. The slab was cut from the crystal at rev-vdW-DF2's lattice (a = 3.149 Å), and is 6.7 Å thick, with its lowest 50% of atoms held. In rev-vdW-DF2's tests of this slab with Cl, CO and an adatom, a finer k-mesh than the energies' moved an energy of adsorption by up to 0.03 eV (1.5%), a wider cell (where the site was the same) by 0.02 eV (0.8%), and more held layers by 0.02 eV (0.9%), where the percentages are of those energies' mean size. ", "method": "Plane-wave PAW DFT in our DFT code. rev-vdW-DF2 made the structures and vibrations, from starts that learned potentials proposed, and r²SCAN+rVV10, optB88-vdW and RPBE are single points on those structures. optB88-vdW is close kin to rev-vdW-DF2, so their agreement shows little, and RPBE has no dispersion, so it binds large fragments too weakly. A star marks what is adsorbed. Each fragment is alone in its cell on a clean face, where a film that grows is crowded and rough. Energies are electronic, with no zero-point energy unless they say so. The slab is Mo64, with its lowest 32 atoms held, in a cell of 1.12 nm² by 25 Å, with a dipole correction. Its k-mesh is 2×2 shifted for structures and 3×3 for energies, which are extrapolated from a Gaussian smearing of 0.2 eV. Each energy had a search for lower electronic states. rev-vdW-DF2's also tested for a magnet, and the other methods have spin only where it found one. Wavenumbers are with the slab held still, so by the reduced mass the stretch of a bond to one of its atoms is too low, by up to about half where that atom is much the lighter. Reactants and products are each at their lowest found, and apart, from runs that aren't among those timed here. Atoms count as bonded within 1.22 times the sum of their covalent radii plus 0.1 Å, and hollows of different stacking aren't told apart.", "search": "The learned potential PET-MAD began 18 scans and 40 guesses with the bonds half made, and refined the lowest, which it also tried at 24 other places. Another learned potential climbed from 32 copies of the lowest tops. DFT tried 1 of the lowest paths, and a lower one may exist. Moves between sites and conformers are taken to be faster than the step. One calculator jumped between all these structures, which is the likely cause of any warning on its trajectory's energy.", "known_errors": ["Against 15 barriers of small molecules on Ru, Rh, Ir and NiAl, derived from measurements (three are those of functionals that match molecular beams, one of them RPBE), the mean absolute error was 0.41 eV (46% of the mean size) in rev-vdW-DF2, 0.50 (55%) in r²SCAN+rVV10, 0.35 (39%) in optB88-vdW and 0.16 (18%) in RPBE. On average rev-vdW-DF2 put the 7 from the gas 0.56 eV (77%) too low, the 5 splittings on the surface 0.29 eV (31%) too low and the 3 recombinations 0.28 eV (22%) too high. In rev-vdW-DF2, 29 differences between them of over 0.2 eV (0.87 on average) were 58% off, and 86% had the right sign. So rev-vdW-DF2 missed our pass mark (0.2 eV and 25%, with differences under 50% off and 85% right in sign). RPBE met it. Trends between faces are barely tested. No measured case had a halogen, a precursor or a large ligand, or was on Mo or a silicide.", "In all 26 whole reactions that were checked against tabulated enthalpies (of metal halides, carbonyls and RuO₄), all four methods put the way from the gaseous precursor to the film too far uphill, by a mean 1.6 to 1.9 eV a molecule (47% to 57% of the mean size). Their spread doesn't show this error, and how it's shared among the steps is unknown.", "A random 162 steps were searched again on PET-MAD alone, about three times as hard and from another seed. In rev-vdW-DF2 its top was over 0.1 eV lower (about 14% of a typical barrier) in 24, and that much higher in 11. Only 10 of the lower ones were converged saddles that lead to the products, and those were at most 0.5 eV lower.", "As a test of the program alone, VASP made r²SCAN+rVV10 single points on the same structures for 1099 steps of smaller fragments without spin. Its barriers differed from our DFT code's by a mean 0.004 eV (0.6% of their mean size), and by at most 0.03."], "outcome": "The top is a saddle that was converged on DFT's forces, with a negative curvature along its mode. DFT relaxations from its two sides gave the structures before and after it. Those could stop at 0.05 eV/Å, so either may be a shelf and no true minimum. The Al–Br distance is already 3.08 Å in the minimum before this saddle, as such a bond is stretched in the reactant too.", "top_above_the_reactants_eV": {"rev-vdW-DF2": 0.0, "r²SCAN+rVV10": 0.01, "optB88-vdW": -0.01, "RPBE": 0.0, "range": "0.02 eV, of values near zero (0.02 eV without RPBE)"}, "reaction_energy_eV": {"rev-vdW-DF2": -0.31, "r²SCAN+rVV10": -0.33, "optB88-vdW": -0.31, "RPBE": -0.36, "range": "0.05 eV, 15% of their mean size (0.02 eV without RPBE)", "signs": "agree"}, "rates": {"about": "By transition-state theory, at kT/h over the highest in free energy of the top and the two sides, with no tunnelling, diffusion or count of equivalent paths. Where two fragments meet, a constant is per site, and is to be multiplied by both coverages. The adsorbate's atoms vibrate harmonically on a rigid slab, with imaginary modes and those under 50 cm⁻¹ raised to that, which understates the entropy of what is loosely bound.", "°C": [200, 300, 400], "forward": {"rev-vdW-DF2_zero_point_change_to_the_top_eV": 0.0, "rev-vdW-DF2_prefactor_over_the_top_at_300_°C_per_s": "1.8e+12", "log10_rate_constant_per_s": {"rev-vdW-DF2": [12.3, 12.3, 12.3], "r²SCAN+rVV10": [12.2, 12.2, 12.2], "optB88-vdW": [12.3, 12.3, 12.3], "RPBE": [12.3, 12.3, 12.3], "range": [0.1, 0.1, 0.1], "range_without_RPBE": [0.1, 0.1, 0.1]}}, "backward": {"rev-vdW-DF2_zero_point_change_to_the_top_eV": 0.0, "rev-vdW-DF2_prefactor_over_the_top_at_300_°C_per_s": "1.6e+12", "log10_rate_constant_per_s": {"rev-vdW-DF2": [9.0, 9.5, 9.9], "r²SCAN+rVV10": [8.7, 9.3, 9.7], "optB88-vdW": [9.0, 9.5, 9.9], "RPBE": [8.5, 9.1, 9.6], "range": [0.5, 0.4, 0.3], "range_without_RPBE": [0.3, 0.2, 0.2]}}}, "in_rev-vdW-DF2": {"apart": {"Al(CH3)Br*": "Al to 3 Mo; Br to 3 Mo", "Al(CH3)*": "Al to 4 Mo", "Br*": "Br to 3 Mo"}, "along_the_path": {"before": {"eV_against_the_top_on_the_structures_mesh": 0.0, "parting_Al1–Br2_Å": 3.08, "bonded": "Al to 3 Mo; Br to 3 Mo"}, "top": {"eV_against_the_top_on_the_structures_mesh": 0.0, "parting_Al1–Br2_Å": 3.34, "bonded": "Al to 3 Mo; Br to 3 Mo"}, "after": {"eV_against_the_top_on_the_structures_mesh": -0.35, "parting_Al1–Br2_Å": 4.9, "bonded": "Al to 4 Mo; Br to 3 Mo"}}, "at_the_top": {"bonds_to_the_slab_Å": {"Al1–Mo(s)": [2.64, 2.64, 3.1], "Br2–Mo(s)": [2.68, 2.69, 2.73]}, "own_bonds_Å": {"Al1–C3": 1.96, "C3–H4": 1.1, "C3–H5": 1.1, "C3–H6": 1.1}, "bader_charge_e": -0.05, "bader_charges_e": {"Al1": 1.18, "Br2": -0.53, "C3": -0.73, "H4": 0.01, "H5": 0.01, "H6": 0.01}, "work_function_eV": {"clean": 4.84, "with_it": 4.56}, "d_band_centre_of_the_bonded_atoms_when_clean_eV": -0.21, "largest_move_of_a_slab_atom_Å": 0.12, "wavenumbers_cm-1": "29i 66 75 80 91 96 112 152 225 621 625 635 1161 1393 1394 2938 3015 3020", "structure_Å": "Al1 0.00 0.00 2.18; Br2 3.32 0.33 2.14; C3 0.12 -0.09 4.13; H4 0.60 0.82 4.54; H5 0.69 -0.97 4.46; H6 -0.89 -0.16 4.56; Mo(s) 1.90 1.26 0.08; Mo(s) 0.15 -1.43 -0.04; Mo(s) -0.77 1.27 0.00; Mo(s) 2.90 -1.39 0.06; Mo(s) 4.73 1.20 0.02"}}, "notes_on_the_results": {"doubts": ["Al(CH3)Br* is 0.84 eV higher in rev-vdW-DF2 in the lowest pose found with no bond past the usual limit."]}, "run_times": ["a search for a fragment's poses with the learned potential PET-MAD (70 atoms): 429 s on 16 vCPUs (Intel Xeon).", "a search for a step's saddles with the learned potential PET-MAD (70 atoms): 1,375 s on 16 vCPUs (Intel Xeon).", "rev-vdW-DF2 search for a saddle and its ends in our DFT code, with the learned potential PET-MAD choosing the steps, 2 runs (70 atoms): 252 to 702 s each on 16 vCPUs (AMD EPYC, Intel Xeon).", "rev-vdW-DF2 relaxation of a slab in our DFT code (64 atoms): 29 s on 16 vCPUs (AMD EPYC).", "rev-vdW-DF2 single point on a slab in our DFT code, with a search for lower electronic states, 3 runs (64 to 70 atoms): 20 to 931 s each on 16 vCPUs (AMD EPYC, Intel Xeon).", "r²SCAN+rVV10 single point on a slab in our DFT code, with a search for lower electronic states, 2 runs (64 to 70 atoms): 135 to 166 s each on 16 vCPUs (AMD EPYC).", "optB88-vdW single point on a slab in our DFT code, with a search for lower electronic states, 2 runs (64 to 70 atoms): 41 to 89 s each on 16 vCPUs (AMD EPYC, Intel Xeon).", "RPBE single point on a slab in our DFT code, with a search for lower electronic states, 2 runs (64 to 70 atoms): 45 to 55 s each on 16 vCPUs (AMD EPYC).", "searches for saddles and their ends with a learned potential, and not DFT (70 atoms): 17 s on one shared H100.", "rev-vdW-DF2 force constants of an adsorbate by finite differences in our DFT code (70 atoms): 497 s on 16 vCPUs (AMD EPYC)."]}